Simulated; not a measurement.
{"formula": "Cs2PuBr4", "space_group": "I4/mmm", "property": "magnetic ground state among collinear orders", "method": {"name": "r²SCAN+U (U = 1 eV on Pu)", "program": "dft", "known_error": "Our tests don't give its error for the magnetic order of a compound of Np or Pu, and it can choose the wrong order, or give one to a crystal that really has none."}, "notes": ["The moments are spins alone, and a site's is that within a sphere whose radius is about 0.4 of its atom's shortest bond.", "The values with spin–orbit coupling rest on a further run, with no atom moved and the spins started along c. All the others leave it out. A small change in an actinide's spin doesn't show that the coupling matters little.", "In our tests, r²SCAN+U put plutonium's dihalides, Pu₂Cl₅ and Pu₂Br₅ 40 to 110 meV per atom below mixtures of the metal and the trihalide. That is doubtful, since a study of the phase diagram of Pu and PuCl₃ found no lower chloride (Los Alamos report LADC-5728).", "The moments on plutonium are the spins alone, without the orbital moment, which opposes the spin and is usually as large or larger. The real moments on plutonium, and their order, may be quite different, or they may vanish. With five 5f electrons plutonium's real moment is about 1 μB at most, and with six it is zero, so a larger spin here doesn't mean a larger real moment.", "With spin–orbit coupling a gap in r²SCAN+U is usually too narrow, so it needn't be nearer the real one than the gap without."], "caution": "Some of these results are doubtful; see the notes after them.", "structure": {"cell": {"a": 5.91, "c": 18.163}, "sites": [["Cs", "4e", 0, 0, 0.3611], ["Pu", "2a", 0, 0, 0], ["Br", "4c", 0, 0.5, 0], ["Br", "4e", 0, 0, 0.1649]], "relaxed_in": "r²SCAN+U (U = 1 eV on Pu)", "starting_structure": "a calculated one from the Alexandria database"}, "values": {"magnetic_order": "ferromagnetic", "kind_of_order_is_decided_in_this_method": false, "net_moment_μB_per_formula_unit": 6.0, "magnetisation_T": 0.22, "site_moments_μB": {"Pu": 5.53}, "with_spin_orbit": {"sizes_of_spin_moments_μB": {"Pu": 5.35}, "net_spin_moment_μB_per_formula_unit": 5.87}, "without_it_on_the_same_k_points": {"sizes_of_spin_moments_μB": {"Pu": 5.53}, "net_spin_moment_μB_per_formula_unit": 6.0}, "list_of_orders": [{"order": "spins opposed in none of the Pu–Pu pairs at 5.91 Å and half at 9.99 Å", "energy_meV_per_magnetic_atom": -0.1}, {"order": "spins opposed in none of the Pu–Pu pairs at 5.91 Å and all at 9.99 Å", "energy_meV_per_magnetic_atom": -0.1}, {"order": "parallel spins", "energy_meV_per_magnetic_atom": 0}, {"order": "spins opposed in 1/4 of the Pu–Pu pairs at 5.91 Å and none at 9.99 Å", "energy_meV_per_magnetic_atom": 4.7}, {"order": "spins opposed in all of the Pu–Pu pairs at 5.91 Å and half at 9.99 Å", "energy_meV_per_magnetic_atom": 20}]}, "ground_state": {"method": "r²SCAN+U", "program": "dft", "energy_above_hull_meV_per_atom": 6}, "notes_on_the_results": {"notes": ["By their coarse meshes of k-points, the list's energies can be several meV off.", "The lowest calculated mixture of competing phases rests on the fitted energy of Pu, with which that metal's compounds can be off by 1 eV for each of its atoms. Alloys and other metal-rich compounds of Pu are left out in r²SCAN+U, and one of them might lower the mixture.", "The magnetic order is undecided, since the lowest states are too close to rank with confidence. One of them has opposed spins and no net moment, and the values are for another. The pairs that Br bridges at over 140° are Pu–Br–Pu at 5.91 Å (180°).", "This is the lowest state found from eight collinear starts. The list's distances and energies, per Pu, are from rougher runs with fewer k-points, on the structure relaxed from parallel spins. With the full k-points, and relaxed only where that promised a gain, the best other state lies within 0.1 meV per Pu of it. The list leaves out further states, from +9.8 up.", "An order of the f orbitals shifts atoms by up to 0.07 Å, which is averaged out in the structure that is given.", "The electrons with a U may settle in several states, and this is the lowest that a search found in this cell. The orbitals with a U have less symmetry than the starting structure, and the atoms were free to follow."]}}